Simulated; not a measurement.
{"material": "amorphous SiO₂/largely crystalline HfO₂ with an oxide layer of Ag", "family": "dipole layers between amorphous silica and largely crystalline hafnia", "design": {"dopant": "Ag", "codopant": null, "share": 50}, "added_cations_1e14_per_cm2": {"Ag": 7.26}, "method": "Learned potentials made this structure. NEP89 quenched the two films, and PET-MAD relaxed them, and then, with every mass set to 25 u, melted the middle of the stack at 5000 K, held it at 3200 K for 4.5 ps, cooled it to 1400 K in 9 ps and then to 100 K, and relaxed it. r²SCAN at 500 eV (PAW, Γ point, dipole correction) then relaxed it for up to 12 steps, towards 0.12 eV/Å. Atoms tagged 0 stayed where the potentials put them, and those tagged 2 moved as one body. The undoped stacks' and crystalline oxides' values were calculated beforehand in the DFT code, with the same PAW files. A threshold shift is the vacuum step of a blank, which is the same stack with a layer of HfO₂, less this stack's.", "check_against_measurements": "This method missed its check: for six elements, differences between mean shifts were 0.32 V off, where 0.25 was allowed and predicting no change gives 0.44. That supports a large change's direction, and not its size. The other quantities are unchecked. No measured shift was compared for Ag.", "limits": "There is no silicon channel, gate metal or fixed charge, and the layer was put at the interface by hand. The potentials have no explicit long-range electrostatics. PET-MAD's energies favour large dipoles more than r²SCAN's do, so it probably exaggerates differences between layers. The slab's free faces can set its gap. The melt's height is fixed by an assumed volume for each oxide, which the added thickness mostly repeats.", "note": "This is one small glass. Its step scatters from glass to glass by 0.6 to 1.2 V, depending on the layer, so only the mean of many is a prediction. A state's shares are as the DFT code divides it among the atoms, and another division would give other shares.", "zero_of_the_shifts": "The blank only adds HfO₂ to HfO₂, which should shift nothing, yet its vacuum step lies 0.26 ± 0.05 V from that of the stack with no layer, for an unknown cause. So the zero of these shifts is unsure by about that much, and those from the blank were mostly more negative than the measured ones.", "threshold_shift_of_all_cells_V": {"mean": -0.943, "standard_error": 0.082, "cells": 121, "mean_from_the_stack_with_no_layer": -0.669}, "r2SCAN": {"vacuum_step_hafnia_less_silica_eV": -0.955, "slab_gap_eV": 2.044, "highest_filled_state_shares": {"O": 0.43, "Si": 0.02, "Hf": 0.0, "Ag": 0.54}, "lowest_empty_state_shares": {"O": 0.41, "Si": 0.05, "Hf": 0.04, "Ag": 0.51}, "threshold_shift_V": -0.384, "largest_force_left_eV_per_angstrom": 0.088, "dopants": {"Ag": {"effective_coordination_number": 2.51, "oxygen_bond_angstrom": 2.228, "share_of_its_oxygens_on_Si": 0.75, "share_of_its_oxygens_on_Hf": 0.44}}, "Si_O_Si_bridges": 41, "oxygens_on_one_Si": 14, "O_O_bonds": 0}, "structure_from_the_learned_potentials": {"cell_angstrom": [10.5, 10.5, 29.0], "elements": "O Si O O O O Si O O O Si O O O Si O O Si O Si O Si O O O Si O Si Si O Si Si O O O O Si O O O O O Si O O O O O Si Si Si Si O O O O O O O O Si O O Si Si Si O O Si O Si O Hf O O O Hf Hf Hf O O O Hf Hf O O O Hf Hf O O Hf O O O O Hf O O Hf Hf Hf O O O O O O Hf O Hf O O O O O Hf O Hf Hf O Hf O Hf O O O O O O Hf O Hf O O O O O Hf Hf O O O O Ag O Ag Ag Ag O Ag Ag O Ag Ag O", "tags": "101011110110010110111010100010111101110000100001001010100100000101101100222222211122122112121111122112221122211121212121212121212211221212111211111111111111", "positions_angstrom": [[9.028, 9.844, 17.65], [9.276, 6.598, 9.037], [2.732, 0.122, 11.397], [2.996, 5.014, 5.32], [9.44, 1.824, 10.123], [8.949, 8.241, 12.528], [9.269, 4.094, 12.982], [0.184, 10.183, 11.882], [1.563, 6.036, 7.051], [0.618, 6.719, 12.135], [1.394, 0.759, 12.107], [9.256, 2.443, 7.604], [2.486, 1.594, 9.044], [8.711, 0.144, 13.629], [8.118, 1.306, 7.493], [8.202, 10.212, 11.007], [3.064, 4.254, 11.508], [5.619, 5.34, 8.591], [4.404, 2.022, 10.568], [3.403, 0.726, 10.071], [7.839, 3.356, 13.392], [3.418, 9.474, 7.574], [5.713, 9.69, 14.984], [8.483, 7.932, 8.518], [5.832, 1.516, 13.741], [4.455, 5.193, 6.023], [5.246, 6.572, 5.66], [1.819, 4.564, 6.387], [5.845, 9.817, 19.008], [4.248, 5.209, 7.681], [2.544, 0.847, 16.446], [0.087, 2.908, 10.387], [5.868, 1.659, 16.316], [9.856, 3.948, 11.445], [0.328, 7.123, 8.983], [8.916, 6.408, 10.582], [9.137, 9.846, 12.315], [3.666, 0.819, 15.278], [0.644, 3.569, 8.892], [4.739, 2.2, 7.737], [10.146, 8.079, 6.609], [4.772, 8.794, 6.998], [9.539, 6.825, 12.049], [6.522, 4.073, 8.072], [7.016, 1.912, 6.459], [3.622, 9.763, 9.177], [6.17, 6.789, 8.119], [7.054, 2.007, 11.371], [5.922, 2.996, 6.981], [5.887, 7.631, 6.745], [7.989, 1.177, 10.375], [8.675, 8.676, 7.093], [1.578, 1.219, 13.596], [8.685, 10.321, 7.142], [1.209, 2.131, 11.2], [0.257, 4.085, 6.284], [2.465, 3.141, 6.908], [8.809, 5.702, 13.057], [2.119, 8.528, 7.427], [7.323, 1.287, 8.908], [10.026, 3.853, 7.738], [3.101, 0.407, 6.841], [5.366, 3.873, 5.721], [4.449, 3.636, 11.015], [0.922, 7.451, 7.49], [6.553, 2.57, 12.781], [5.414, 3.701, 12.394], [9.201, 5.213, 8.138], [5.29, 0.757, 15.088], [5.18, 4.832, 10.076], [3.167, 1.871, 7.589], [7.318, 8.254, 6.255], [9.899, 2.418, 22.151], [8.544, 9.422, 23.611], [3.293, 5.917, 23.621], [8.543, 5.917, 23.612], [9.911, 5.916, 22.144], [7.242, 4.165, 23.25], [9.911, 9.419, 22.142], [9.694, 5.915, 20.07], [4.313, 4.098, 17.889], [1.996, 9.336, 19.594], [1.997, 7.667, 23.251], [7.248, 7.668, 23.242], [1.47, 2.056, 16.469], [8.485, 0.682, 21.661], [6.094, 2.42, 23.679], [0.37, 2.669, 18.069], [8.515, 7.696, 19.545], [3.235, 4.16, 21.67], [4.306, 7.196, 17.845], [1.989, 0.67, 23.258], [1.663, 4.359, 17.951], [4.269, 2.38, 19.965], [7.256, 6.105, 19.291], [1.685, 2.637, 19.772], [5.049, 8.04, 16.067], [0.841, 2.418, 23.68], [5.764, 4.165, 21.866], [5.33, 2.305, 18.109], [3.009, 4.187, 19.529], [4.659, 5.918, 22.148], [0.515, 4.165, 21.868], [6.103, 5.923, 23.671], [3.905, 7.163, 14.723], [9.435, 2.494, 20.0], [3.248, 7.67, 21.666], [5.763, 0.672, 21.866], [4.647, 2.419, 22.157], [6.517, 0.858, 19.039], [2.545, 0.804, 19.707], [1.95, 5.965, 19.936], [6.104, 9.416, 23.672], [5.508, 9.443, 17.512], [5.774, 7.669, 21.854], [9.759, 9.353, 20.013], [7.242, 0.67, 23.25], [9.642, 4.445, 17.978], [4.658, 9.419, 22.15], [0.495, 9.219, 18.063], [3.285, 2.421, 23.639], [3.109, 7.612, 19.454], [8.486, 4.159, 21.662], [8.398, 4.245, 19.511], [0.852, 5.921, 23.675], [8.964, 1.934, 17.65], [3.293, 9.421, 23.622], [7.124, 9.083, 19.636], [0.515, 0.672, 21.867], [3.234, 0.681, 21.672], [5.626, 5.647, 18.206], [1.711, 7.511, 17.924], [1.99, 4.165, 23.257], [8.536, 2.42, 23.63], [9.719, 7.447, 17.959], [0.526, 7.668, 21.858], [6.719, 3.726, 18.551], [8.499, 7.67, 21.657], [8.697, 0.601, 19.177], [0.54, 5.94, 18.463], [4.532, 9.512, 19.951], [0.851, 9.415, 23.674], [4.501, 5.83, 19.973], [6.327, 6.533, 16.428], [1.83, 5.733, 10.438], [1.715, 9.94, 16.554], [2.188, 6.993, 13.51], [4.571, 5.425, 13.633], [7.492, 6.066, 14.75], [3.45, 1.064, 17.865], [9.145, 2.584, 15.611], [8.087, 10.063, 15.699], [10.293, 3.704, 14.117], [0.095, 0.282, 14.93], [1.97, 3.537, 13.4], [0.594, 0.706, 18.761]]}, "structure_after_r2SCAN": {"cell_angstrom": [10.5, 10.5, 29.0], "elements": "O Si O O O O Si O O O Si O O O Si O O Si O Si O Si O O O Si O Si Si O Si Si O O O O Si O O O O O Si O O O O O Si Si Si Si O O O O O O O O Si O O Si Si Si O O Si O Si O Hf O O O Hf Hf Hf O O O Hf Hf O O O Hf Hf O O Hf O O O O Hf O O Hf Hf Hf O O O O O O Hf O Hf O O O O O Hf O Hf Hf O Hf O Hf O O O O O O Hf O Hf O O O O O Hf Hf O O O O Ag O Ag Ag Ag O Ag Ag O Ag Ag O", "tags": "101011110110010110111010100010111101110000100001001010100100000101101100222222211122122112121111122112221122211121212121212121212211221212111211111111111111", "positions_angstrom": [[9.458, 9.755, 17.551], [9.276, 6.598, 9.037], [2.786, 0.136, 11.393], [2.996, 5.014, 5.32], [9.535, 1.756, 10.065], [9.062, 8.273, 12.528], [9.39, 4.11, 12.937], [0.245, 10.225, 11.872], [1.563, 6.036, 7.051], [0.766, 6.812, 12.068], [1.468, 0.778, 12.122], [9.256, 2.443, 7.604], [2.486, 1.594, 9.044], [8.791, 0.198, 13.622], [8.118, 1.306, 7.493], [8.24, 10.227, 11.02], [3.124, 4.238, 11.486], [5.619, 5.34, 8.591], [4.46, 2.011, 10.529], [3.433, 0.732, 10.061], [7.932, 3.444, 13.352], [3.418, 9.474, 7.574], [6.01, 9.584, 14.84], [8.483, 7.932, 8.518], [6.057, 1.459, 13.619], [4.455, 5.193, 6.023], [5.246, 6.572, 5.66], [1.819, 4.564, 6.387], [6.256, 9.714, 18.866], [4.248, 5.209, 7.681], [2.915, 0.764, 16.339], [0.134, 2.882, 10.371], [6.244, 1.534, 16.188], [9.88, 3.94, 11.377], [0.328, 7.123, 8.983], [8.967, 6.438, 10.594], [9.205, 9.887, 12.321], [3.996, 0.747, 15.145], [0.644, 3.569, 8.892], [4.739, 2.2, 7.737], [10.146, 8.079, 6.609], [4.772, 8.794, 6.998], [9.682, 6.881, 12.014], [6.522, 4.073, 8.072], [7.016, 1.912, 6.459], [3.622, 9.763, 9.177], [6.17, 6.789, 8.119], [7.194, 2.124, 11.292], [5.922, 2.996, 6.981], [5.887, 7.631, 6.745], [8.06, 1.176, 10.347], [8.675, 8.676, 7.093], [1.728, 1.194, 13.612], [8.685, 10.321, 7.142], [1.254, 2.159, 11.235], [0.257, 4.085, 6.284], [2.465, 3.141, 6.908], [9.03, 5.734, 13.029], [2.119, 8.528, 7.427], [7.323, 1.287, 8.908], [10.026, 3.853, 7.738], [3.101, 0.407, 6.841], [5.366, 3.873, 5.721], [4.505, 3.618, 11.004], [0.922, 7.451, 7.49], [6.691, 2.608, 12.724], [5.479, 3.673, 12.375], [9.201, 5.213, 8.138], [5.612, 0.657, 14.961], [5.218, 4.839, 10.079], [3.167, 1.871, 7.589], [7.318, 8.254, 6.255], [10.349, 2.313, 22.035], [8.994, 9.317, 23.495], [3.743, 5.813, 23.505], [8.994, 5.812, 23.497], [10.362, 5.812, 22.028], [7.692, 4.06, 23.134], [10.362, 9.314, 22.026], [10.144, 5.804, 19.952], [4.742, 4.0, 17.773], [2.416, 9.236, 19.497], [2.447, 7.562, 23.135], [7.699, 7.563, 23.126], [1.837, 1.964, 16.356], [8.935, 0.577, 21.545], [6.544, 2.315, 23.563], [0.792, 2.566, 17.964], [8.949, 7.58, 19.432], [3.686, 4.055, 21.554], [4.733, 7.127, 17.79], [2.439, 0.565, 23.142], [2.099, 4.245, 17.84], [4.711, 2.27, 19.842], [7.706, 5.982, 19.162], [2.118, 2.536, 19.674], [5.36, 7.962, 15.97], [1.292, 2.313, 23.564], [6.214, 4.061, 21.75], [5.76, 2.205, 17.991], [3.439, 4.077, 19.413], [5.11, 5.813, 22.032], [0.966, 4.06, 21.752], [6.554, 5.818, 23.555], [4.099, 7.122, 14.71], [9.875, 2.395, 19.901], [3.698, 7.565, 21.551], [6.213, 0.567, 21.75], [5.097, 2.314, 22.042], [6.944, 0.742, 18.922], [2.971, 0.702, 19.6], [2.381, 5.854, 19.819], [6.555, 9.312, 23.556], [5.855, 9.4, 17.369], [6.224, 7.565, 21.738], [10.179, 9.24, 19.901], [7.692, 0.566, 23.134], [10.07, 4.342, 17.866], [5.109, 9.315, 22.034], [0.919, 9.117, 17.958], [3.735, 2.316, 23.523], [3.518, 7.518, 19.359], [8.936, 4.054, 21.546], [8.828, 4.138, 19.386], [1.302, 5.817, 23.559], [9.363, 1.847, 17.58], [3.743, 9.316, 23.506], [7.514, 8.916, 19.446], [0.966, 0.567, 21.751], [3.684, 0.577, 21.556], [6.043, 5.549, 18.118], [2.145, 7.413, 17.816], [2.441, 4.06, 23.141], [8.986, 2.315, 23.514], [10.15, 7.344, 17.846], [0.976, 7.564, 21.742], [7.142, 3.619, 18.435], [8.949, 7.565, 21.541], [9.13, 0.509, 19.083], [0.98, 5.834, 18.337], [4.963, 9.433, 19.84], [1.302, 9.31, 23.558], [4.939, 5.716, 19.87], [6.656, 6.469, 16.342], [1.916, 5.722, 10.419], [2.116, 9.844, 16.452], [2.346, 6.977, 13.489], [4.721, 5.388, 13.622], [7.812, 6.131, 14.696], [3.835, 0.993, 17.744], [9.389, 2.498, 15.548], [8.343, 9.969, 15.701], [10.426, 3.684, 14.045], [0.31, 0.156, 14.934], [2.14, 3.541, 13.447], [1.017, 0.605, 18.662]]}, "run_times": ["melt and quench of 2 cells with the learned potential PET-MAD, 64 runs (156 atoms): 2,082 to 5,046 s each on 4 vCPUs (AMD EPYC, Intel Xeon).", "r²SCAN relaxation, 124 runs (156 atoms): 103 to 966 s each on 16 vCPUs (AMD EPYC, Intel Xeon).", "HSE06 single point, 4 runs (156 atoms): 426 to 676 s each on 16 vCPUs (AMD EPYC, Intel Xeon)."]}